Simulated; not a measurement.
{"fragment": "AlH3(N(CH3)3)", "formula": "AlC3H12N", "covered_by": "acac*, 3 in the cell, or 1.9 a nm²", "abbreviations": {"acac": "acetylacetonate, C5H7O2"}, "face": "Rh(111)", "about": "Part of a network of reactions for the thermal atomic layer deposition of Rh on itself. The slab was cut from the crystal at rev-vdW-DF2's lattice (a = 3.811 Å), and is 6.6 Å thick, with its lowest 50% of atoms held. In rev-vdW-DF2's tests of this slab with Cl, CO and an adatom, a finer k-mesh than the energies' moved an energy of adsorption by up to 0.01 eV (0.6%), a wider cell (where the site was the same) by 0.04 eV (2.1%), and more held layers by 0.06 eV (3.0%), where the percentages are of those energies' mean size. The clean slab has no moment in rev-vdW-DF2, but r²SCAN+rVV10 has a magnetic state that is 3 meV an atom lower, which isn't used.", "method": "Plane-wave PAW DFT in our DFT code. rev-vdW-DF2 made the structures and vibrations, from starts that learned potentials proposed, and r²SCAN+rVV10, optB88-vdW and RPBE are single points on those structures. optB88-vdW is close kin to rev-vdW-DF2, so their agreement shows little. RPBE has no dispersion, so it binds large fragments too weakly, to the slab and to each other. A star marks what is adsorbed. Energies are electronic, with no zero-point energy unless they say so. PET-MAD ran with D3 dispersion. The slab is Rh100, with its lowest 50 atoms held, in a cell of 1.57 nm² by 25 Å, with a dipole correction. Its k-mesh is 2×2 shifted for structures and 3×3 for energies, which are extrapolated from a Gaussian smearing of 0.2 eV. Each energy had a search for lower electronic states. rev-vdW-DF2's also tested for a magnet, and the other methods have spin only where it found one. In a bond or a structure the slab's atoms are marked (s) and the layer's (l), and z is from the slab's highest atom under the layer alone. Atoms count as bonded within 1.22 times the sum of their covalent radii plus 0.1 Å, and hollows of different stacking aren't told apart. Wavenumbers are with the slab held still, so by the reduced mass the stretch of a bond to one of its atoms is too low, by up to about half where that atom is much the lighter. The layer is held still too, so the stretch of a heavy atom's bond to one of its light atoms can be several times too low. The layer's copies are spectators, and whatever the equation names is added to them. Every structure has that same count, which stay whole on the slab but are arranged anew, and its energy is taken against the layer alone, as its own search arranged it, which needn't be the lowest way. What is added can squeeze the spectators into the rest of a small cell, which can cost more than on a wide face at this coverage. Only a metal atom that is added, bare or in a complex, may bond to spectators, and not if one of its ligands is their like. Any other bond to one counts as another species, and so as another step. Whether such a layer would form, or last at a process's temperature, isn't tested here.", "the_layer_alone_in_rev-vdW-DF2": {"copies_by_their_bonds": {"C to 1 Rh (×3); O to 1 Rh; O to 2 Rh": 3}}, "known_errors": ["Against 9 binding energies of H, O and small molecules on Ru, Rh and Ir, derived from measurements, the mean absolute error was 0.33 eV (29% of the mean size) in rev-vdW-DF2, 0.49 (43%) in r²SCAN+rVV10, 0.33 (29%) in optB88-vdW and 0.29 (25%) in RPBE. In rev-vdW-DF2, all of them were too strong. RPBE's error is mostly that of NH₃ and two alkanes, which it binds too weakly or not at all. In rev-vdW-DF2, 7 differences between them of over 0.2 eV (0.61 on average) were 25% off, and 100% had the right sign. So rev-vdW-DF2 missed our pass mark (0.2 eV and 25%, with differences under 50% off and 85% right in sign). Trends between faces are barely tested. No measured case had a halogen, a precursor or a large ligand, or was on Mo or a compound.", "In all 26 whole reactions that were checked against tabulated enthalpies (of metal halides, carbonyls and RuO₄), all four methods put the way from the gaseous precursor to the film too far uphill, by a mean 1.6 to 1.9 eV a molecule (47% to 57% of the mean size). Their spread doesn't show this error, and how it's shared among the steps is unknown.", "That check is of clean faces. Among spectators only two values were checked, water's binding among O on Ru and CO's barrier to burning among O on Rh (with 0.44 of a layer, against the measured 0.5), and the mean absolute error was 0.18 eV (20% of the mean size) in rev-vdW-DF2, 0.33 (37%) in r²SCAN+rVV10, 0.18 (21%) in optB88-vdW and 0.27 (30%) in RPBE. These are too few for a pass.", "A lower arrangement may exist. A fragment that is no step's reactant has seldom had such a start.", "Of 161 random states and tops on covered faces, a search twice as long from another seed found one lower by over 0.1 eV for 29 (18%), by 1.12 eV at most, and only a higher one for 25. It found one for 1 of the 2 that had none.", "In 14 random cases with no spin in the narrower cells, VASP's r²SCAN+rVV10 gave the saddles' heights over their two ends within 0.008 eV of this program's on average (1.0% of their mean size), and 0.04 eV at worst."], "search": "The learned potential PET-MAD relaxed 56 starts, and then 32 changes to the lowest. The starts brought the free molecule down onto the layer or into a hole in it, or took its poses from the clean face, so a lower form may lie behind a barrier. Some were set aside, as it broke up (19 starts). Another learned potential relaxed the lowest again. DFT relaxed 4 of the proposed structures.", "reaction": "AlH3(N(CH3)3)(g) → AlH3(N(CH3)3)*", "its_energy_eV": {"covered": {"rev-vdW-DF2": -3.67, "r²SCAN+rVV10": -4.24, "optB88-vdW": -3.6, "RPBE": -2.06, "range": "2.18 eV, 64% of their mean size (0.64 eV without RPBE)", "signs": "agree"}, "clean": {"rev-vdW-DF2": -4.02, "r²SCAN+rVV10": -4.65, "optB88-vdW": -3.84, "RPBE": -2.84}}, "rise_from_the_clean_face_eV": {"rev-vdW-DF2": 0.35, "r²SCAN+rVV10": 0.41, "optB88-vdW": 0.23, "signs": "agree"}, "entrance": "PET-MAD pressed the molecule through the layer onto the slab and lifted it off in several ways, and DFT relaxed only the highest point of the lowest one or two, with the height of its centre held and springs that keep its bonds from stretching far, which can raise it. A point whose layer then moved by over 0.8 Å is passed over, so the easiest way in may be lower. It lay 4.2 Å from the slab, and at -0.33 eV against the free molecule in rev-vdW-DF2. So no clear barrier over the gas was seen, but the potential may hide one further in. The layer moved by up to 0.3 Å in that relaxation, so a point further in may lie higher.", "in_rev-vdW-DF2": {"bonded": "Al to 3 Rh; H to 1 Rh (×3)", "bonded_on_the_clean_face": "Al to 3 Rh; H to 1 Rh (×3)", "bonds_to_the_slab_Å": {"Al1–Rh(s)": [2.36, 2.4, 2.41], "H15–Rh(s)": [1.67], "H16–Rh(s)": [1.65], "H17–Rh(s)": [1.62]}, "own_bonds_Å": {"Al1–N6": 1.99, "C2–N6": 1.49, "N6–C7": 1.49, "N6–C11": 1.49, "Al1–H15": 1.86, "Al1–H16": 1.87, "Al1–H17": 1.99}, "bader_charge_e": 1.2, "bader_charges_e": {"Al1": 2.2, "C2": 0.27, "N6": -1.16, "C7": 0.25, "C11": 0.27}, "work_function_eV": {"the_layer_alone": 4.37, "with_it": 3.41}, "wavenumbers_cm-1": "46 66 70 154 155 167 237 264 276 283 295 326 391 404 412 414 442 552 562 796 838 863 968 978 1038 1084 1090 1220 1224 1230 1394 1400 1426 1433 1434 1438 1454 1458 1463 1616 1683 1820 2925 2935 2938 3011 3014 3015 3028 3037 3044", "to_the_nearest_spectators_Å": ["H10–O(l) 2.35", "H14–H(l) 2.41", "H3–H(l) 2.62"], "structure_Å": "Al1 0.00 0.00 1.66; C2 1.04 -1.05 4.10; H3 1.09 -2.01 3.58; H4 1.95 -0.48 3.88; H5 0.96 -1.22 5.19; N6 -0.15 -0.29 3.63; C7 -1.40 -1.08 3.88; H8 -1.52 -1.22 4.96; H9 -1.33 -2.05 3.37; H10 -2.26 -0.53 3.46; C11 -0.23 1.02 4.32; H12 -1.09 1.58 3.94; H13 -0.34 0.87 5.40; H14 0.69 1.59 4.11; H15 1.61 0.92 1.60; H16 -1.47 1.15 1.53; H17 0.06 -1.98 1.47; Rh(s) 0.04 -1.56 -0.10; Rh(s) -1.33 0.92 -0.11; Rh(s) 1.45 0.86 -0.06; O(l) -3.70 -0.33 1.61; H(l) 0.91 3.99 3.99; H(l) 3.44 -2.99 2.98"}, "notes": ["Some of the clean face's values are from a cell of another width."], "doubts": ["Some of these results are doubtful; see the notes after them."], "notes_on_the_results": {"doubts": ["On PET-MAD 19 of 56 starts of AlH3(N(CH3)3)* broke up, so it may split where it reaches the slab, as most of those starts put it in a ready hole in the layer. Its state is only the lowest that stayed whole.", "On PET-MAD 73 of 112 starts of AlH3(N(CH3)3)* on the clean face broke up, so it may split as it lands. Its state is only the lowest that stayed whole."]}, "run_times": ["a search for a fragment's layers with the learned potential PET-MAD (226 atoms): 5,466 s on 16 vCPUs (AMD EPYC).", "anneals by molecular dynamics, and relaxations with a learned potential, and not DFT (142 atoms): 129 s on one shared H100.", "relaxations with a learned potential, and not DFT, 2 runs (142 to 159 atoms): 2 s each on one shared H100.", "rev-vdW-DF2 relaxation of a slab in our DFT code, 8 runs (142 to 159 atoms): 173 to 727 s each on 16 vCPUs (AMD EPYC, Intel Xeon).", "a run of our DFT code that needed more memory, 3 runs (142 to 159 atoms): 246 to 953 s each on 16 vCPUs (AMD EPYC).", "rev-vdW-DF2 single point on a slab in our DFT code, with a search for lower electronic states, 3 runs (142 to 159 atoms): 484 to 653 s each on 32 vCPUs (AMD EPYC, Intel Xeon).", "a search for a fragment's poses with the learned potential PET-MAD (117 atoms): 1,973 s on 16 vCPUs (Intel Xeon).", "a search for a fragment's poses among spectators with the learned potential PET-MAD (159 atoms): 1,973 s on 16 vCPUs (AMD EPYC).", "rev-vdW-DF2 single point on a slab in our DFT code, with a search for lower electronic states, 4 runs (142 to 159 atoms): 87 to 1,505 s each on 16 vCPUs (AMD EPYC, Intel Xeon).", "r²SCAN+rVV10 single point on a slab in our DFT code, with a search for lower electronic states, 4 runs (142 to 159 atoms): 516 to 675 s each on 16 vCPUs (AMD EPYC, Intel Xeon).", "optB88-vdW single point on a slab in our DFT code, with a search for lower electronic states, 4 runs (142 to 159 atoms): 108 to 191 s each on 16 vCPUs (AMD EPYC).", "RPBE single point on a slab in our DFT code, with a search for lower electronic states, 4 runs (142 to 159 atoms): 143 to 240 s each on 16 vCPUs (AMD EPYC, Intel Xeon).", "rev-vdW-DF2 force constants of an adsorbate by finite differences in our DFT code, 3 runs (159 atoms): 1,211 to 3,985 s each on 16 vCPUs (AMD EPYC, Intel Xeon).", "rev-vdW-DF2 relaxation with a molecule's height held in our DFT code, with the learned potential PET-MAD choosing the steps, 2 runs (159 atoms): 469 to 1,468 s each on 16 vCPUs (AMD EPYC, Intel Xeon)."]}